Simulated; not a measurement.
{"material": "amorphous Nb₀.₆Zr₀.₄O₂.₃ on 4H-SiC", "family": "amorphous insulators on GaN and silicon carbide", "design": {"channel": "4H-SiC", "host": "Nb", "guest": "Zr", "share": 0.4, "nitrogen": 0}, "what": "one cell of amorphous Nb₀.₆Zr₀.₄O₂.₃", "formula": "Nb18Zr12O69", "method": "Quenched from the melt with the learned potential PET-MAD, which also gave the vibrations, and relaxed with its cell in r²SCAN (our DFT code). The gap with vibrations is from one snapshot, so its difference from the gap at rest is noisy. A gap is at Γ. It passes over one filled level for every 20 anions, and up to as many empty ones that are spread over fewer than ten atoms. The number of empty levels that are passed over is 1 in r²SCAN, 1 in HSE06, and in dielectric-dependent PBE0 1 at rest and 0 in the snapshot. So those four gaps may not all end on the same level. With no empty level passed over in each, and the same filled ones, the gaps would be 3.50, 4.56, 5.31 and 5.23 eV. Our DFT code is version 0.2.0, and VASP is version 6.6.1, in our patched build r10. PET-MAD gives forces in two ways, as the gradient of its energy and by a quicker direct prediction, which needn't agree with it. This cell was quenched with the gradient, and the glasses in the method's own check against measurements with the direct forces. The optical permittivity is from r²SCAN in VASP.", "check_against_measurements": {"summary": "Barriers for holes were compared with 18 photoemission values from three groups, mostly of simple oxides on GaN. A change of insulator within one group's values was 0.63 eV off, against 1.03 eV for predicting no change, but among the metal oxides alone it was hardly better than predicting no change. Barriers for electrons failed the same check (1.6 eV off, no better than no change), and oxynitrides, the interface's own dipole and the other properties are unchecked.", "properties": {"barrier for holes": {"bar": "missed, with an error in a change of 0.63 eV, where 0.5 was allowed and predicting no change gives 1.03", "least_change_taken_as_resolved": "0.65 eV"}}, "failed": {"barrier for electrons": "an error in a change of 1.63 eV, against a bar of 0.50 and 1.60 for predicting no change"}}, "known_limit": "Against 12 measured cases on GaN and SiC, ten of this method's conduction edges were within about 0.8 eV, as often high as low. MgO's was about 3 eV too low, and that of an oxide of Al and Ti 1.5 eV too high. So a change in the barrier for electrons between insulators was no better than predicting none.", "caveats": ["By our own rule, a cell is partly crystallised if its cations' strongest Bragg peak is over half a perfect crystal's. Glassy ones have 0.15 to 0.4 of it, and some lie between.", "The hybrid's gaps of these glasses can miss those of real films by about 2 eV either way. Silica's is 9.9 eV against a measured 8.9 (Afanas'ev and Stesmans, 2000), and MgO's barriers on GaN are 2.3 eV for holes and 0.1 for electrons, against a measured 1.2 and 2.8 (Supardan and colleagues, 2019)."], "quench_ps": 14.1, "partly_crystallised": false, "density_g_cm3": 4.154, "optical_permittivity_zz": 4.033, "gap_ev": {"r2scan": 3.629, "hse06": 4.687, "dielectric_dependent_pbe0": 5.437, "dielectric_dependent_pbe0_with_vibrations": 5.226}, "cations": {"Nb": {"anions_around": 5.056, "median_bond_angstrom": 1.91}, "Zr": {"anions_around": 5.833, "median_bond_angstrom": 2.091}}, "largest_force_left_ev_angstrom": 0.046, "structure_from_learned_potential": {"lattice_angstrom": [[11.583, 0.0, 0.0], [0.0, 11.583, 0.0], [0.0, 0.0, 11.583]], "sites_fractional": [["O", 0.7962, 0.073, 0.375], ["Nb", 0.2117, 0.1388, 0.7435], ["Nb", 0.7896, 0.2183, 0.4461], ["Nb", 0.3773, 0.6462, 0.5129], ["O", 0.0638, 0.4733, 0.6561], ["O", 0.7396, 0.7091, 0.7703], ["O", 0.7717, 0.6386, 0.4908], ["Nb", 0.018, 0.2421, 0.9787], ["Nb", 0.906, 0.7152, 0.4811], ["O", 0.7438, 0.7217, 0.0212], ["O", 0.8071, 0.9499, 0.1708], ["O", 0.9073, 0.5389, 0.1515], ["Nb", 0.4445, 0.2572, 0.6928], ["Zr", 0.2228, 0.5014, 0.0259], ["O", 0.73, 0.1482, 0.9575], ["O", 0.1135, 0.2153, 0.6322], ["O", 0.0012, 0.6119, 0.4034], ["O", 0.4327, 0.8209, 0.1621], ["Zr", 0.1374, 0.9522, 0.358], ["O", 0.4921, 0.4081, 0.6996], ["Zr", 0.4735, 0.9042, 0.3324], ["Nb", 0.2667, 0.8146, 0.1562], ["O", 0.6648, 0.3135, 0.4612], ["O", 0.1534, 0.7661, 0.2651], ["O", 0.3291, 0.5645, 0.6609], ["O", 0.1338, 0.5242, 0.1896], ["O", 0.3731, 0.0903, 0.7264], ["O", 0.5798, 0.8458, 0.9512], ["O", 0.2923, 0.9383, 0.2758], ["Nb", 0.8267, 0.4082, 0.1975], ["O", 0.1485, 0.5994, 0.896], ["O", 0.7334, 0.9553, 0.7706], ["Zr", 0.7615, 0.908, 0.3408], ["O", 0.1549, 0.1452, 0.8866], ["O", 0.1087, 0.7841, 0.7928], ["O", 0.5537, 0.2139, 0.8151], ["O", 0.1061, 0.3711, 0.4212], ["Nb", 0.0481, 0.3433, 0.5641], ["O", 0.3459, 0.4544, 0.157], ["O", 0.8626, 0.9048, 0.938], ["O", 0.4396, 0.2214, 0.5377], ["O", 0.9875, 0.7793, 0.1021], ["Zr", 0.6594, 0.4921, 0.4581], ["O", 0.7112, 0.394, 0.8731], ["O", 0.2884, 0.5475, 0.4216], ["O", 0.0399, 0.9889, 0.2213], ["Nb", 0.7289, 0.5332, 0.7802], ["O", 0.2719, 0.6797, 0.0599], ["O", 0.7229, 0.479, 0.6356], ["Nb", 0.4184, 0.5384, 0.7936], ["O", 0.8559, 0.2899, 0.3174], ["O", 0.5255, 0.5887, 0.5169], ["Zr", 0.5882, 0.7514, 0.1002], ["O", 0.9303, 0.2368, 0.849], ["O", 0.6912, 0.3869, 0.1162], ["O", 0.3124, 0.2886, 0.3154], ["O", 0.9704, 0.718, 0.639], ["O", 0.404, 0.756, 0.3981], ["O", 0.815, 0.876, 0.5288], ["Nb", 0.9447, 0.9339, 0.101], ["O", 0.5749, 0.5755, 0.8279], ["O", 0.5386, 0.4446, 0.3105], ["O", 0.3236, 0.7799, 0.6091], ["O", 0.6286, 0.8292, 0.2523], ["O", 0.8902, 0.5496, 0.8248], ["Zr", 0.0349, 0.6064, 0.7654], ["Zr", 0.233, 0.4352, 0.3092], ["Zr", 0.0484, 0.89, 0.6589], ["O", 0.5111, 0.3015, 0.0501], ["O", 0.2931, 0.2885, 0.7387], ["Nb", 0.5125, 0.4373, 0.1577], ["O", 0.1927, 0.9881, 0.662], ["O", 0.9247, 0.3019, 0.0932], ["Nb", 0.3761, 0.9266, 0.651], ["O", 0.6156, 0.9259, 0.45], ["Nb", 0.2431, 0.775, 0.8953], ["O", 0.3723, 0.6842, 0.8568], ["Nb", 0.6322, 0.2715, 0.9435], ["O", 0.4777, 0.0736, 0.3044], ["O", 0.8879, 0.7836, 0.3241], ["Nb", 0.689, 0.9577, 0.6039], ["O", 0.3537, 0.4571, 0.914], ["O", 0.1299, 0.36, 0.9872], ["O", 0.8979, 0.2864, 0.5528], ["O", 0.5364, 0.912, 0.6645], ["O", 0.9579, 0.015, 0.7231], ["O", 0.3171, 0.89, 0.8194], ["Zr", 0.8578, 0.0637, 0.8549], ["O", 0.7161, 0.1099, 0.5863], ["O", 0.9733, 0.0755, 0.0018], ["O", 0.19, 0.0974, 0.417], ["Zr", 0.0088, 0.6569, 0.2297], ["Zr", 0.3585, 0.1471, 0.3991], ["Nb", 0.7257, 0.8144, 0.8897], ["O", 0.7602, 0.4939, 0.32], ["O", 0.5442, 0.585, 0.1043], ["O", 0.2087, 0.8871, 0.0246], ["O", 0.0522, 0.8684, 0.4867], ["O", 0.3826, 0.9796, 0.4972]]}, "structure_after_r2scan": {"lattice_angstrom": [[12.047, -0.027, -0.061], [-0.027, 11.485, -0.497], [-0.061, -0.497, 11.205]], "sites_fractional": [["O", 0.771, 0.063, 0.3626], ["Nb", 0.2179, 0.1468, 0.7536], ["Nb", 0.78, 0.2105, 0.4453], ["Nb", 0.3824, 0.6524, 0.5064], ["O", 0.0466, 0.4727, 0.6555], ["O", 0.7294, 0.7101, 0.7515], ["O", 0.7724, 0.6344, 0.485], ["Nb", 0.0364, 0.237, 0.9886], ["Nb", 0.897, 0.7199, 0.4808], ["O", 0.718, 0.7176, 0.0048], ["O", 0.8115, 0.9363, 0.1586], ["O", 0.911, 0.5307, 0.1543], ["Nb", 0.4442, 0.2629, 0.6977], ["Zr", 0.2216, 0.5035, 0.0222], ["O", 0.7296, 0.1395, 0.9381], ["O", 0.1141, 0.2248, 0.6579], ["O", 0.9987, 0.6185, 0.4012], ["O", 0.415, 0.8259, 0.156], ["Zr", 0.1244, 0.9588, 0.3709], ["O", 0.4839, 0.4181, 0.704], ["Zr", 0.4748, 0.9035, 0.3284], ["Nb", 0.2567, 0.8261, 0.1643], ["O", 0.6634, 0.3119, 0.4584], ["O", 0.1489, 0.7809, 0.2765], ["O", 0.3552, 0.6086, 0.689], ["O", 0.1323, 0.5247, 0.1922], ["O", 0.3749, 0.0939, 0.732], ["O", 0.5832, 0.8659, 0.9333], ["O", 0.2795, 0.9598, 0.2853], ["Nb", 0.8458, 0.3926, 0.2002], ["O", 0.168, 0.5991, 0.879], ["O", 0.7408, 0.9529, 0.7622], ["Zr", 0.7499, 0.8919, 0.3204], ["O", 0.1662, 0.1416, 0.9039], ["O", 0.1215, 0.7827, 0.7938], ["O", 0.559, 0.2242, 0.8069], ["O", 0.0946, 0.3598, 0.4227], ["Nb", 0.04, 0.3292, 0.5679], ["O", 0.3282, 0.449, 0.163], ["O", 0.8666, 0.8946, 0.9288], ["O", 0.4251, 0.2217, 0.5361], ["O", 0.9987, 0.7743, 0.0917], ["Zr", 0.6547, 0.492, 0.4532], ["O", 0.7211, 0.3948, 0.8608], ["O", 0.2868, 0.5362, 0.4357], ["O", 0.0315, 0.9925, 0.2321], ["Nb", 0.7348, 0.5403, 0.7846], ["O", 0.2524, 0.6802, 0.0738], ["O", 0.7223, 0.4819, 0.6325], ["Nb", 0.4345, 0.5541, 0.8135], ["O", 0.854, 0.2782, 0.3254], ["O", 0.5267, 0.5974, 0.5182], ["Zr", 0.5528, 0.7511, 0.0587], ["O", 0.9317, 0.2331, 0.8719], ["O", 0.749, 0.34, 0.0849], ["O", 0.2943, 0.2785, 0.3081], ["O", 0.9673, 0.7243, 0.6432], ["O", 0.4062, 0.744, 0.381], ["O", 0.8053, 0.8755, 0.516], ["Nb", 0.9485, 0.928, 0.0972], ["O", 0.5867, 0.5819, 0.8483], ["O", 0.5312, 0.4461, 0.31], ["O", 0.3122, 0.7903, 0.587], ["O", 0.6139, 0.833, 0.2191], ["O", 0.8886, 0.5722, 0.8317], ["Zr", 0.0319, 0.6162, 0.7693], ["Zr", 0.2148, 0.4264, 0.314], ["Zr", 0.0622, 0.8885, 0.6664], ["O", 0.535, 0.3184, 0.0509], ["O", 0.301, 0.2925, 0.7594], ["Nb", 0.4852, 0.4452, 0.1568], ["O", 0.2003, 0.992, 0.6672], ["O", 0.9814, 0.2953, 0.134], ["Nb", 0.382, 0.9326, 0.6483], ["O", 0.6121, 0.9104, 0.4398], ["Nb", 0.2569, 0.7709, 0.8956], ["O", 0.4057, 0.7007, 0.9207], ["Nb", 0.6537, 0.277, 0.9399], ["O", 0.4708, 0.0682, 0.298], ["O", 0.8798, 0.7731, 0.3139], ["Nb", 0.684, 0.9561, 0.6004], ["O", 0.3647, 0.4699, 0.9278], ["O", 0.1252, 0.3686, 0.9655], ["O", 0.8984, 0.2639, 0.5592], ["O", 0.5346, 0.9096, 0.6599], ["O", 0.9677, 0.0134, 0.7249], ["O", 0.3287, 0.8741, 0.8123], ["Zr", 0.8656, 0.0586, 0.8585], ["O", 0.707, 0.1084, 0.5869], ["O", 0.981, 0.066, 0.0046], ["O", 0.1834, 0.1057, 0.4424], ["Zr", 0.0102, 0.6569, 0.2262], ["Zr", 0.3435, 0.1397, 0.3895], ["Nb", 0.724, 0.8179, 0.8838], ["O", 0.7506, 0.4746, 0.3087], ["O", 0.5338, 0.5835, 0.107], ["O", 0.2121, 0.8885, 0.0206], ["O", 0.0394, 0.8718, 0.4901], ["O", 0.3884, 0.9822, 0.494]]}, "run_times": ["r²SCAN and HSE06 on the channel's crystal in our DFT code (8 atoms): 8 s on 16 vCPUs (Intel Xeon).", "melt and quench of the insulator on the channel with PET-MAD, 10 runs (279 atoms): 775 to 1,324 s each on 16 vCPUs (AMD EPYC, Intel Xeon).", "r²SCAN relaxation of the stack in our DFT code, 10 runs (375 atoms): 200 to 402 s each on 16 vCPUs (AMD EPYC, Intel Xeon).", "melt, quench and vibrations of the glass with PET-MAD, on its energy's gradient, 6 runs (99 atoms): 1,923 to 4,288 s each on 4 vCPUs (AMD EPYC, Intel Xeon).", "r²SCAN relaxation of the glass in our DFT code, 6 runs (99 atoms): 137 to 793 s each on 16 vCPUs (AMD EPYC).", "levels of the glass in our DFT code, once with HSE06 and twice with dielectric-dependent PBE0, 6 runs (99 atoms): 227 to 463 s each on 16 vCPUs (AMD EPYC)."]}